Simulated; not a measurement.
{"formula": "AmNbO4", "space_group": "P2/c", "property": "altermagnetism and spin splitting", "method": {"name": "r²SCAN", "program": "dft", "known_error": "Its classing of a given order agreed with a second analysis for all 137 antiferromagnets in our tests, so it is as sure as the calculated order and structure."}, "notes": ["The values leave out spin–orbit coupling.", "The remaining notes are on the crystal's structure and ground state.", "Nearly all the compounds of Am from which the hull is built are copies of like elements' compounds, so a missing competing phase is likelier than usual.", "A partly filled 5f shell has several states in r²SCAN, and a calculation can end in one that is up to 0.1 eV per atom above the lowest, with another gap and another ranking of the magnetic orders. In our tests against measurement, r²SCAN bound trivalent americium too weakly, by about 0.8 eV for each Am atom, and tetravalent by 0.4. So it can make americium divalent where it really isn't.", "The moments on americium are the spins alone, without the orbital moment. In trivalent americium, the usual kind, the orbital moment cancels the spin, so americium may really have no moment.", "r²SCAN puts the filled 5f levels of americium too high and the empty ones too low, so the real gap may be much wider than r²SCAN's, as it was by 1.5 to 2 eV in our tests of three dioxides.", "The ground state's two gaps alone don't show whether spin–orbit coupling has inverted the bands.", "With spin–orbit coupling a gap in r²SCAN is usually too narrow, unless the bands are inverted, so it needn't be nearer the real one than the gap without.", "r²SCAN can choose the wrong magnetic order, or give one to a crystal that really has none."], "caution": "The crystal's structure or ground state is in some doubt; see the notes after the results.", "values": {"is_altermagnet": false, "largest_spin_moment_within_a_sphere_μB": 5.45}, "structure": {"cell": {"a": 5.225, "b": 5.543, "c": 5.412, "beta": 95.73}, "sites": [["Am", "2e", 0, 0.2412, 0.25], ["Nb", "2f", 0.5, 0.6983, 0.25], ["O", "4g", 0.2609, 0.0841, 0.6019], ["O", "4g", 0.2698, 0.4419, 0.981]], "relaxed_in": "r²SCAN", "starting_structure": "a guess, made by putting other elements into another crystal's structure, with its cell estimated from like compounds, by learned potentials and a fit to DFT's volumes"}, "ground_state": {"method": "r²SCAN", "program": "dft", "energy_above_hull_meV_per_atom": 6, "magnetic_order": "antiferromagnetic"}, "notes_on_the_results": {"notes": ["In the calculated order, spins are opposed in all of the Am–Am pairs at 3.80 Å and in all at 3.94 Å. The real crystal's pattern can be another.", "It isn't an altermagnet, since an inversion takes one spin's atoms to the other's, which makes the two spins' bands the same at every k-point. None of the orders that were searched is one.", "The remaining notes are on the crystal's structure and ground state.", "The crystal lies 6 meV per atom above another structure of this formula, one built by analogy with a form of NdNbO₄, in space group C2/c."]}}